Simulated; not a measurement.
{"formula": "PdSe", "space_group": "P4_2/m", "property": "pair of antisites", "of": {"defect": "Pd and Se on each other's sites", "ends_as": "another defect, in which an exchanged atom lies far from the site that it was given", "charge": 0}, "method": {"name": "r²SCAN supercell, relaxed in a fixed cell", "program": "dft", "known_error": "It wasn't checked against measurement; in seven tests a larger cell changed it by up to 0.34 eV, and may change it by more where the two atoms aren't neighbours or leave their sites."}, "notes": ["Two nearby atoms of unlike elements, from among Pd and Se, were exchanged in a supercell of 48 atoms that repeats every 9.6 Å, and all atoms were relaxed in the fixed cell.", "An element's sites are numbered in the order in which the structure lists them."], "caution": "Some of these results are doubtful; see the notes after them.", "structure": {"cell": {"a": 6.789, "c": 6.96}, "sites": [["Pd", "2c", 0, 0.5, 0], ["Pd", "2e", 0, 0, 0.25], ["Pd", "4j", 0.4683, 0.2599, 0], ["Se", "8k", 0.1935, 0.3077, 0.229]], "relaxed_in": "r²SCAN", "starting_structure": "a calculated one from the Materials Project"}, "values": {"energy_to_exchange_two_nearby_atoms_eV": 2.77}, "ground_state": {"method": "r²SCAN", "program": "dft", "energy_above_hull_meV_per_atom": 0, "magnetic_order": "none"}, "notes_on_the_results": {"notes": ["The cheapest pair is Pd2–Se (2.47 Å), whose exchange takes 2.77 eV.", "The exchanged Se ends 1.3 Å from the site that it was given, so the energy is that of what the swap turns into, and not of a plain pair of antisites. The distances that shorten by 0.4 Å or more, to under 3.6 Å, are 1 Pd–Pd from 3.50 to 2.60 Å, 1 Pd–Se from 3.81 to 2.43 Å, 1 Pd–Se from 3.50 to 2.63 Å, 2 Pd–Se from 3.48 to 3.03 Å, 1 Pd–Se from 3.77 to 3.16 Å, 1 Pd–Pd from 4.39 to 3.54 Å and 3 more, which may include new bonds. Besides, 1 Se and 1 Pd move by 1.2 to 1.3 Å.", "The defect shifts the Fermi level of so small a cell, so the energy can lie 0.5 eV above a lone defect's.", "A learned potential (PET-OMat) gave DFT its first guesses, and found no other low minimum by pushing the atoms around this pair, leaving aside any in which it goes back. Also relaxed: Pd3–Se (2.48 Å), 0.02 eV higher; Pd3–Se (2.46 Å), 0.03 eV higher; Pd1–Se (2.44 Å), 0.06 eV higher. The relaxation kept any symmetry that the pair has, which may be all that stops its atoms from going back.", "The remaining notes are on the crystal's structure and ground state.", "The ground state's bands, in r²SCAN, touch or overlap only slightly, and that functional can close a real gap."]}, "run_times": {"this_property": ["The learned potential PET-OMat, relaxations of a supercell with an antisite pair (48 atoms, 4 defect positions): 68 s on 16 vCPUs (AMD EPYC).", "r²SCAN relaxation in a fixed cell, 5 runs (48 atoms, 3×3×3 k-mesh): from 1.8 min (4 steps) to 3.1 min (8 steps) on 16 vCPUs (AMD EPYC), summing to 13 min.", "r²SCAN single point, 13 runs: from 2.0 min (16 atoms, 504 k-points) to 5.8 min (48 atoms, 168 k-points) on 16 vCPUs (AMD EPYC), summing to 47 min.", "r²SCAN single point (16 atoms, 81 k-points): 25 s on 4 vCPUs (AMD EPYC).", "Together these used 16 vCPU-hours.", "Its runs, timed or not, include those on the perfect crystal."]}}